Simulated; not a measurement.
{"title": "F₂ breaking the Si–Si dimer bond of (*Ge)(*Si)(*SiH)SiH, on Si(100)-(2×1), with one H on each dimer atom", "sort": "cleavage of a dimer bond", "process": "chemical etching, by neutral molecules or atoms in a vacuum, with no ions, light or solvent", "equation": "(*Ge)(*Si)(*SiH)SiH + F₂(g) → (*Ge)(*Si)SiHF + *SiHF", "notation": "A star marks an atom that is bound to the rest of the solid, a dot a dangling bond, and (g) one molecule or atom in the gas.", "surface": "Si(100)-(2×1), with one H on each dimer atom. Ge took the place of one of the Si atoms that bind the reacting atom to the solid.", "molecules": ["F₂, fluorine"], "series": [{"series": "A molecule breaks one of a surface atom's bonds (the proton's relay: none; the surface: Si(100)-(2×1), with one H on each dimer atom; the site: 1; the bond: to *SiH (a dimer bond); the atom's end groups: H; the atom's bonds to the solid: 3; the atom's replaced neighbours: 1 Ge)", "what_changes": "the etchant", "here": "F₂"}, {"series": "A molecule breaks one of a surface atom's bonds (the etchant: F₂; the proton's relay: none; the surface: Si(100)-(2×1), with one H on each dimer atom; the site: 1; the atom's end groups: H; the atom's bonds to the solid: 3; the atom's replaced neighbours: 1 Ge; the kind of bond: one to the solid)", "what_changes": "the bond", "here": "to *SiH (a dimer bond)"}, {"series": "A molecule breaks one of a surface atom's bonds (the etchant: F₂; the proton's relay: none; the surface: Si(100)-(2×1), with one H on each dimer atom; the site: 1; the atom's end groups: H; the atom's bonds to the solid: 3; the kind of bond: one to the solid)", "what_changes": "the atom's replaced neighbours, and where an atom has unlike bonds the one that breaks", "here": "1 Ge, bond to *SiH (a dimer bond)"}], "method": {"slab": "The slab was cut from the bulk crystal, with 7 atomic layers and an H-capped back. The lowest 2 layers and their H are held. For this record DFT relaxed all but the 32 held atoms of the slab's 80 (GeSi₅₅H₂₄), in a periodic cell of 10.87 by 10.87 Å at 90° (1.18 nm²) that is 25 Å high.", "dft": "Plane-wave PAW DFT, with a cutoff of 570 eV (around which the plane waves fade out), a 2×2 mesh of k-points shifted from Γ by 0.5 and 0.5 of a step, Gaussian smearing of 0.01 eV and a dipole correction. Each gas is one molecule in a box, at the same cutoff. Structures were converged on r²SCAN+rVV10's own forces, to 0.03 eV/Å unless a doubt says otherwise, by our optimiser, in which a learned potential only chooses the next point. Each energy is then a single point with a search for lower electronic states, magnetic ones included. The values in HSE06-D3(BJ), rev-vdW-DF2, RPBE and ωB97M-V are such single points on r²SCAN+rVV10's structures, and not those methods' own minima or saddles. RPBE has no dispersion term, so can put a state that dispersion binds, as it does a large adsorbed molecule, far too high.", "search": "Paths were searched with the potential PET-MAD (PET-MAD-S 1.6, learned from r²SCAN without spin), with D3(BJ) added. From 1 choice of reacting atoms it relaxed 80 poses with the bonds half made, tried to climb from 16 of them to saddles, and drove the bonds from 26 other starts, and found 8 paths, repeats included. One of the lowest paths was then tried in DFT. A path, or another reaction altogether, may exist. Beside those counts, a second search from 40 new starts, with another learned potential, offered DFT no further path. Paths that begin after some other reaction were refused. Products with no other broken bond were also sought from every side of the bond. In a further try DFT led the etchant to the bond along 2 open lines, which PET-MAD had helped to choose. On a line, one of the etchant's atoms was held near points 0.2 Å apart while the rest relaxed roughly, and was then let go. Saddles were sought freely from the humps of any line that ended as asked. Of 2 starts, none gave the step's new bonds with no other change, and 2 took the etchant to another atom or bond.", "zero_point_terms": "They are harmonic, from the vibrations of 12 atoms at and around the reacting bonds, with all the others held.", "warnings": "The optimiser's points go through the program's interface for dynamics, which can warn of a trajectory's energy whenever the search jumps to an unrelated structure. A real change of electronic state at a given structure shows against its single point, and is then listed as a doubt."}, "known_errors": ["Where 17 saddles from the same search were set against experiments, mostly for small molecules on silicon and metals, r²SCAN+rVV10's energy from the gas was off by 0.38 eV on average (70% of their mean size), and too low in 16. Against seven measured activation energies of eliminations from silanes, halodisilanes and germanes in the gas, r²SCAN+rVV10 with zero-point terms was off by 0.18 eV on average (8%), and missed our mark on the changes between like reactions (0.28 eV off, or about 100% of their mean size). On those molecules ωB97M-V (7%) and CCSD(T) (5%) met our marks. The highest step of one atom's removal didn't predict the measured activation energies of eight whole etches of Si and SiO₂, and missed our mark. Three of those, all by halogens or their atoms, had a stage for which no path to a stable product was found, and the other five were off by 0.8 eV on average (about 80%).", "In a random 44 steps with a whole barrier, a harder search from another seed moved that by a mean 0.04 eV (3%), and lowered no highest saddle by over 0.05 eV, but in two it found only a barrier 0.3 or 0.5 eV (5 or 48%) higher. Of eight with a partial or stray path, it lowered one by 1.05 eV (75% of those barriers' mean). Of 11 with no barrier, it gave a saddle in one. ", "Energies are electronic ones, extrapolated to no smearing, with no zero-point, thermal or entropy terms and no spin–orbit coupling. They hold for this slab and coverage, and the slab's size wasn't varied for this case."], "doubts": ["In this step both of the molecule's halves form new bonds. A step in which one atom is taken and the rest escapes as a radical wasn't searched, and may be easier.", "This is the flat monohydride, whereas a wafer that was last cleaned in HF is rougher and richer in H."], "reacting_bonds": {"mechanism_searched": "The reacting Si atom gains F, and the Si atom from which it parts gains F.", "where_the_product's_search_began": "directly", "bonds_to_form": ["Si49–F81", "Si52–F82"], "bonds_to_break": ["F81–F82", "Si49–Si52"]}, "outcome": "No path for this step was found, so the barrier is unknown. The search ended thus: “The path has a hump, at which no saddle was found.” The product is the lowest that a separate search with the potential found, relaxed by DFT. That was the first search's, and a lower one was then found.", "values": [{"quantity": "barrier", "definition": "No path was found.", "eV": null}, {"quantity": "reaction energy", "definition": "The energy of the surface after the step less that of the reactants apart. It's negative where the step releases energy.", "eV": {"r²SCAN+rVV10": -7.88, "HSE06-D3(BJ)": -7.71, "rev-vdW-DF2": -7.51, "RPBE": -6.95, "ωB97M-V": -7.99}, "agreement": "The slab's 4 methods with dispersion agree on the sign, and span 0.48 eV, or 6% of r²SCAN+rVV10's value. RPBE, without dispersion, has the same sign as r²SCAN+rVV10.", "zero_point_term_to_add_eV": {"r²SCAN+rVV10": 0.09}}, {"quantity": "reaction energy to the lowest product found", "definition": "The same equation's energy, to the lowest product of a separate search over sites and conformers, which a learned potential proposed and DFT relaxed. No path to that product was calculated. This case's series take this value. Its route or site: directly. In it Si49 is bonded to H73, F81, Si41 and Ge48; Si52 is bonded to H76, F82, Si43 and Si44; F81 is bonded to Si49; F82 is bonded to Si52.", "eV": {"r²SCAN+rVV10": -7.95, "HSE06-D3(BJ)": -7.78, "rev-vdW-DF2": -7.58, "RPBE": -6.99, "ωB97M-V": -8.08}, "agreement": "The slab's 4 methods with dispersion agree on the sign, and span 0.50 eV, or 6% of r²SCAN+rVV10's value. RPBE, without dispersion, has the same sign as r²SCAN+rVV10."}], "states": {"about": "All of these are r²SCAN+rVV10's, unless a key names another method. An atom's number is its place in the cell, and a bonded neighbour is any atom within about 1.3 times the sum of the covalent radii, which at a saddle can be a mere contact. Energies count from the surface before the step, with any arriving gas far away. Stiff vibrations are the harmonic ones above 1300 cm⁻¹, of the atoms around the reacting bonds alone. Bader's charges are left out where their basins were doubtful, and on a slab with covalent bonds between like atoms, where their signs can mislead. Löwdin's are on another scale, and are too positive by the electrons that their orbitals miss, as their mean shows. A slab's gap and edges are those of the whole thin slab at its k-points, surface states and underside included, so they aren't the material's own. Those points omit Γ, so they can overstate even the slab's gap, and serve only to compare states. Where a molecule has no bound empty level, its LUMO is a state of its box. The dipole is the whole cell's, and is positive where its positive end is on top.", "in_order": [{"state": "the surface before the step", "is": "a minimum", "lengths_Å": {"Si49–Si52": 2.41}, "stiff_vibrations_per_cm": [2155, 2162], "bonded_neighbours_Å": {"Si49": "H73 1.49, Si41 2.35, Si52 2.41, Ge48 2.39", "Si52": "H76 1.49, Si44 2.35, Si43 2.36, Si49 2.41"}, "loewdin_charges_e": {"Si49": 0.18, "Si52": 0.15, "mean of all atoms": 0.04}, "gap_eV": {"r²SCAN+rVV10": 1.68, "HSE06-D3(BJ)": 2.11}, "band_edges_from_the_vacuum_eV": {"r²SCAN+rVV10": {"highest_filled": -5.23, "lowest_empty": -3.54}, "HSE06-D3(BJ)": {"highest_filled": -5.47, "lowest_empty": -3.36}}, "dipole_e_Å": 0.04}, {"state": "the arriving gas", "is": "a molecule of F₂", "lengths_Å": {"F81–F82": 1.4}, "bonded_neighbours_Å": {"F81": "F82 1.40", "F82": "F81 1.40"}, "loewdin_charges_e": {"F81": 0.02, "F82": 0.02, "mean of all atoms": 0.02}, "homo_lumo_gap_eV": {"r²SCAN+rVV10": 4.73, "HSE06-D3(BJ)": 7.19}}, {"state": "the surface after the step", "is": "a minimum", "energy_eV": -7.88, "lengths_Å": {"Si49–F81": 1.6, "Si52–F82": 1.6, "F81–F82": 2.65, "Si49–Si52": 4.35}, "stiff_vibrations_per_cm": [2160, 2166], "bonded_neighbours_Å": {"Si49": "H73 1.49, F81 1.60, Si41 2.34, Ge48 2.38", "Si52": "H76 1.49, F82 1.60, Si43 2.35, Si44 2.35", "F81": "Si49 1.60", "F82": "Si52 1.60"}, "loewdin_charges_e": {"Si49": 0.84, "Si52": 0.82, "F81": -0.47, "F82": -0.47, "mean of all atoms": 0.04}, "gap_eV": {"r²SCAN+rVV10": 1.69, "HSE06-D3(BJ)": 2.12}, "band_edges_from_the_vacuum_eV": {"r²SCAN+rVV10": {"highest_filled": -5.54, "lowest_empty": -3.85}, "HSE06-D3(BJ)": {"highest_filled": -5.8, "lowest_empty": -3.68}}, "dipole_e_Å": -0.17}]}, "structures": {"about": "Positions in Å of the reacting groups and the atoms that hold them, with the vacuum along +z. The minima and saddles are r²SCAN+rVV10's. The slab is periodic in its plane, so two bonded atoms may be printed a cell apart.", "the surface before the step": "Si41 4.16 6.72 13.73; Si43 4.00 1.43 13.73; Si44 6.72 4.15 13.73; Ge48 1.42 4.01 13.75; Si49 3.26 4.94 14.97; Si52 4.94 3.22 14.95; H73 2.89 5.32 16.37; H76 5.33 2.83 16.34", "the surface after the step": "Si41 4.14 6.77 13.73; Si43 4.02 1.38 13.73; Si44 6.76 4.13 13.73; Ge48 1.39 4.03 13.77; Si49 2.55 5.67 15.06; Si52 5.59 2.56 15.03; H73 1.53 6.69 15.42; H76 6.60 1.56 15.49; F81 3.13 5.12 16.45; F82 4.95 3.19 16.35"}, "run_times": ["r²SCAN+rVV10 relaxation, with the learned potential PET-MAD choosing the steps, 6 runs (80 to 82 atoms): 30 to 82 s each on 16 vCPUs (AMD EPYC, Intel Xeon).", "r²SCAN+rVV10 single point, with a search for lower electronic states, 8 runs (80 to 82 atoms): 63 to 149 s each on 16 vCPUs (AMD EPYC, Intel Xeon).", "search for the step's paths with the learned potential PET-MAD and D3(BJ), 2 runs (82 atoms): 320 to 5,123 s each on 16 vCPUs (AMD EPYC).", "starts for a second search with the learned potential PET-MAD and D3(BJ), 2 runs (82 atoms): 195 to 325 s each on 8 vCPUs (AMD EPYC).", "searches for saddles and their ends with a learned potential, and not DFT, 2 runs (82 atoms): 39 to 142 s each on one shared H100.", "r²SCAN+rVV10 relaxation of a molecule in the DFT code, with the learned potential PET-MAD choosing the steps (2 atoms): 16 s on 8 vCPUs (AMD EPYC).", "r²SCAN+rVV10 single point of a molecule in the DFT code, with a search for lower electronic states (2 atoms): 18 s on 8 vCPUs (AMD EPYC).", "r²SCAN+rVV10 search for saddles and their ends in the DFT code, with the learned potential PET-MAD choosing the steps, 2 runs (82 atoms): 432 to 3,918 s each on 16 vCPUs (AMD EPYC, Intel Xeon).", "search for the lowest product with the learned potential PET-MAD and D3(BJ) (82 atoms): 113 s on 16 vCPUs (AMD EPYC).", "rev-vdW-DF2 single point of a molecule in the DFT code, with a search for lower electronic states (2 atoms): 8 s on 8 vCPUs (AMD EPYC).", "RPBE single point of a molecule in the DFT code, with a search for lower electronic states (2 atoms): 5 s on 8 vCPUs (AMD EPYC).", "HSE06-D3(BJ) single point of a molecule in the DFT code, with a search for lower electronic states (2 atoms): 14 s on 8 vCPUs (AMD EPYC).", "ωB97M-V single point of a molecule in the DFT code, with a search for lower electronic states (2 atoms): 33 s on 8 vCPUs (AMD EPYC).", "rev-vdW-DF2 single point, with a search for lower electronic states, 3 runs (80 to 82 atoms): 36 to 70 s each on 16 vCPUs (AMD EPYC, Intel Xeon).", "RPBE single point, with a search for lower electronic states, 3 runs (80 to 82 atoms): 32 to 49 s each on 16 vCPUs (AMD EPYC, Intel Xeon).", "HSE06-D3(BJ) single point, with a search for lower electronic states, 2 runs (80 to 82 atoms): 13 to 16 s each on one H200.", "ωB97M-V single point, with a search for lower electronic states, 2 runs (80 to 82 atoms): 33 to 38 s each on one H200.", "r²SCAN+rVV10 force constants by finite differences in the DFT code, 4 runs (80 to 82 atoms): 871 to 1,452 s each on 16 vCPUs (AMD EPYC 9755, Intel Xeon 6975P-C).", "r²SCAN+rVV10 force constants by finite differences in the DFT code (2 atoms): 20 s on 8 vCPUs (AMD EPYC).", "rev-vdW-DF2 single points on 2 structures in the DFT code, with a search for lower electronic states (82 atoms): 466 s on 16 vCPUs (Intel Xeon).", "RPBE single points on 2 structures in the DFT code, with a search for lower electronic states (82 atoms): 131 s on 16 vCPUs (AMD EPYC).", "HSE06-D3(BJ) single points on 2 structures in the DFT code, with a search for lower electronic states (82 atoms): 26 s on one H200.", "search for open lines to the bond with the learned potential PET-MAD and D3(BJ) (82 atoms): 569 s on 16 vCPUs (AMD EPYC).", "r²SCAN+rVV10 search for a direct attack in the DFT code, with the learned potential PET-MAD choosing the steps, 2 runs (82 atoms): 143 to 514 s each on 16 vCPUs (AMD EPYC, Intel Xeon).", "search for an intact product with the learned potential PET-MAD and D3(BJ) (82 atoms): 344 s on 16 vCPUs (AMD EPYC).", "HSE06-D3(BJ) single point, with a search for lower electronic states (82 atoms): 282 s on 16 vCPUs (AMD EPYC).", "ωB97M-V single point, with a search for lower electronic states (82 atoms): 1,540 s on 16 vCPUs (Intel Xeon)."]}